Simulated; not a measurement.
{"formula": "LaCuZnGe2", "space_group": "I-4m2", "property": "electric field gradients and quadrupole couplings", "method": {"name": "r²SCAN", "program": "dft", "known_error": "In our tests on 74 crystals, 83 quadrupole couplings of various elements lay typically 10% from the measured ones, and within 25% four times in five, though small ones can be far off."}, "notes": ["The gradients are for atoms at rest. Vzz is the tensor's principal value of largest size. A coupling is the size of eQVzz/h, for the isotope's tabulated quadrupole moment Q (Stone, IAEA, INDC(NDS)-0833, 2021)."], "caution": "Some of these results are doubtful; see the notes after them.", "values": {"sites": {"La": {"Vzz_1e21_V_per_m2": 3.92, "asymmetry": 0.0, "isotope": "139La", "quadrupole_coupling_size_MHz": 19.5, "highest_NQR_line_MHz": 4.19}, "Cu": {"Vzz_1e21_V_per_m2": -1.66, "asymmetry": 0.0, "Vzz_axis": "along c", "isotope": "63Cu", "quadrupole_coupling_size_MHz": 8.84, "highest_NQR_line_MHz": 4.42}, "Zn": {"Vzz_1e21_V_per_m2": -2.46, "asymmetry": 0.0, "isotope": "67Zn", "quadrupole_coupling_size_MHz": 7.24, "highest_NQR_line_MHz": 2.17}, "Ge": {"Vzz_1e21_V_per_m2": 9.3, "asymmetry": 0.37, "isotope": "73Ge", "quadrupole_coupling_size_MHz": 44.1, "highest_NQR_line_MHz": 7.26}}}, "structure": {"cell": {"a": 4.273, "c": 10.296}, "sites": [["La", "2a", 0, 0, 0], ["Cu", "2c", 0, 0.5, 0.25], ["Zn", "2d", 0, 0.5, 0.75], ["Ge", "4e", 0, 0, 0.3779]], "relaxed_in": "r²SCAN", "starting_structure": "a calculated one from the Alexandria database"}, "ground_state": {"method": "r²SCAN", "program": "dft", "energy_above_hull_meV_per_atom": 13, "magnetic_order": "none"}, "notes_on_the_results": {"notes": ["By Löwdin's projections, Cu's d orbitals hold 9.72 electrons, and dxy + dx²−y² − (dxz + dyz)/2 − dz² is +0.01, with z along the axis of Vzz. These counts move charge from anions to cations, so they compare only between sites with like neighbours, and to about 0.03 electron. A positive imbalance makes Vzz more positive, but uneven p orbitals, which aren't counted, often outweigh it.", "At La, Zn and Ge, a coarser mesh of k-points may change the gradient by up to a quarter, or by 0.04 × 10²¹ V/m² where it is small."]}, "run_times": {"this_property": ["r²SCAN single point with electric field gradients, 2 runs (5 atoms): 32 s (2,025 k-points) and 65 s (4,608 k-points) on 4 vCPUs (AMD EPYC).", "r²SCAN single point (5 atoms, 972 k-points): 22 s on 4 vCPUs (AMD EPYC).", "Together these used 7.9 vCPU-minutes."]}}